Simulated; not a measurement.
{"formula": "YScPt2Ga2", "space_group": "P-3m1", "property": "electron–phonon coupling and superconductivity", "method": {"name": "Harmonic phonons and their coupling to the electrons by linear response in PBEsol, with spin–orbit coupling, and then the isotropic Eliashberg equations, with an assumed μ* of 0.13, the conventional value (arXiv:cond-mat/9604124), which we take at the phonons' root mean square energy", "program": "dft", "known_error": "In our tests on 11 heavy superconductors it gave 0.4 to 3.4 times the measured transition temperatures, and typically 0.8 times."}, "notes": ["The mesh of phonons stands for a supercell 17 Å wide. The electrons' smearing of 0.4 eV, with which the phonons were calculated, can hide a weak charge-density wave. For the sums over the Fermi surface, the phonons and their coupling were interpolated onto a much denser mesh.", "Our own script gets the gap at 0 K, which is Δ and not 2Δ, from the isotropic transition by Mitrović's fit, the coherence length from that gap, and the penetration depth from λ and the plasma energy, as means over directions for a crystal without defects.", "It's in PBEsol since we don't run r²SCAN's linear response with spin–orbit coupling."], "caution": "Some of these results are doubtful; see the notes after them.", "values": {"electron_phonon_coupling_lambda": 0.62, "lambda_by_the_element_that_moves": {"Y": 0.12, "Sc": 0.05, "Pt": 0.25, "Ga": 0.21}, "three_lowest_branches_share_of_lambda_percent": 57, "most_strongly_coupled_share_of_the_zone_that_gives_half_of_lambda_percent": 35, "superconducting_temperature_K": 1.3, "superconducting_temperature_at_other_mu_star_K": {"0.10": 1.9, "0.16": 0.82}, "superconducting_temperature_anisotropic_K": 1.3, "superconducting_temperature_by_mcmillans_formula_K": 1.6, "superconducting_temperature_by_allen_and_dynes_formula_K": 1.6, "superconducting_gap_meV": 0.2, "gap_spread_percent": 30, "london_penetration_depth_nm": 53, "coherence_length_nm": 380, "sommerfeld_coefficient_with_phonon_enhancement_mJ_per_K2_per_mol_of_formula_units": 10, "states_of_both_spins_at_fermi_level_per_eV_per_atom": 0.46, "plasma_energy_eV": 4.7, "root_mean_square_fermi_speed_1e6_m_per_s": 0.58, "coupling_weighted_logarithmic_mean_phonon_energy_meV": 7.3, "coupling_weighted_root_mean_square_phonon_energy_meV": 12, "lambda_times_mean_square_phonon_energy_meV2": 92, "phonon_energy_below_which_half_of_lambda_lies_meV": 7.9, "highest_phonon_energy_meV": 33}, "structure": {"cell": {"a": 4.396, "c": 6.639}, "sites": [["Y", "1a", 0, 0, 0], ["Sc", "1b", 0, 0, 0.5], ["Pt", "2d", "1/3", "2/3", 0.2801], ["Ga", "2d", "1/3", "2/3", 0.7156]], "relaxed_in": "r²SCAN", "starting_structure": "a calculated one from the Alexandria database"}, "ground_state": {"method": "r²SCAN", "program": "dft", "energy_above_hull_meV_per_atom": 13, "magnetic_order": "none"}, "notes_on_the_results": {"notes": ["The values aren't for the structure given, but for the one to which it relaxes again in PBEsol without spin–orbit coupling, where its volume is 2.5% smaller.", "The anisotropic transition temperature is from equations that let the gap vary over the Fermi surface, and follow the density of states away from the Fermi level. At a quarter of that temperature, the middle 90% of the states at the Fermi level have gaps of 0.17 to 0.23 meV, a spread of 30% of their mean.", "With an eighth of the points on the mesh for the Fermi surface, λ comes out within 1%, and the transition within 0.1 K. The full mesh's density of states is within 3% of the converged one. There were 2 runs, in which the phonons' mesh, the k-points and the Fermi surface's mesh stood for supercells of the following widths. At 13, 39 and 104 Å, the softest phonons depended much on their interpolation, and λ was 0.64. The run at 17, 33 and 99 Å gave this result. At q = (0.5, 0, 0.5) in the reciprocal axes of the cell that is given, where a distortion would double the primitive cell, the phonons are merely interpolated, so an instability there could be missed."]}, "run_times": {"this_property": ["PBEsol single point, 2 runs (6 atoms): 7 s (108 k-points) and 15 s (972 k-points) on 4 vCPUs (Intel Xeon).", "PBEsol relaxation (6 atoms, 450 k-points, 5 steps): 12 s on 4 vCPUs (Intel Xeon).", "PBEsol+SOC DFPT electron–phonon coupling with its ground state, Boltzmann resistivity and Eliashberg equations, 2 runs (6 atoms): 52 min (486 k-points, 18-point q-mesh, 9,216-point fine k- and q-mesh) and 4.1 h (288 k-points, 36-point q-mesh, 7,776-point fine k- and q-mesh) on 60 vCPUs (Intel Xeon).", "Together these used 297 vCPU-hours."]}}